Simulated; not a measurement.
{"material": "amorphous SiO₂/largely crystalline HfO₂ with an oxide layer of 75% Te and 25% La", "family": "dipole layers between amorphous silica and largely crystalline hafnia", "design": {"dopant": "Te", "codopant": "La", "share": 25}, "added_cations_1e14_per_cm2": {"La": 1.81, "Te": 5.44}, "method": "Learned potentials made this structure. NEP89 quenched the two films, and PET-MAD relaxed them, and then, with every mass set to 25 u, melted the middle of the stack at 5000 K, held it at 3200 K for 4.5 ps, cooled it to 1400 K in 9 ps and then to 100 K, and relaxed it. r²SCAN at 500 eV (PAW, Γ point, dipole correction) then relaxed it for up to 12 steps, towards 0.12 eV/Å. Atoms tagged 0 stayed where the potentials put them, and those tagged 2 moved as one body. The undoped stacks' and crystalline oxides' values were calculated beforehand in the DFT code, with the same PAW files. A threshold shift is the vacuum step of a blank, which is the same stack with a layer of HfO₂, less this stack's.", "check_against_measurements": "This method missed its check: for six elements, differences between mean shifts were 0.32 V off, where 0.25 was allowed and predicting no change gives 0.44. That supports a large change's direction, and not its size. The other quantities are unchecked. No measured shift was compared for Te.", "limits": "There is no silicon channel, gate metal or fixed charge, and the layer was put at the interface by hand. The potentials have no explicit long-range electrostatics. PET-MAD's energies favour large dipoles more than r²SCAN's do, so it probably exaggerates differences between layers. The slab's free faces can set its gap. The melt's height is fixed by an assumed volume for each oxide, which the added thickness mostly repeats.", "note": "This is one small glass. Its step scatters from glass to glass by 0.6 to 1.2 V, depending on the layer, so only the mean of many is a prediction. A state's shares are as the DFT code divides it among the atoms, and another division would give other shares.", "zero_of_the_shifts": "The blank only adds HfO₂ to HfO₂, which should shift nothing, yet its vacuum step lies 0.26 ± 0.05 V from that of the stack with no layer, for an unknown cause. So the zero of these shifts is unsure by about that much, and those from the blank were mostly more negative than the measured ones.", "threshold_shift_of_all_cells_V": {"mean": -0.716, "standard_error": 0.081, "cells": 128, "mean_from_the_stack_with_no_layer": -0.451}, "r2SCAN": {"vacuum_step_hafnia_less_silica_eV": -1.877, "slab_gap_eV": 2.412, "highest_filled_state_shares": {"Si": 0.04, "O": 0.92, "Hf": 0.0, "La": 0.01, "Te": 0.03}, "lowest_empty_state_shares": {"Si": 0.0, "O": 0.41, "Hf": 0.04, "La": 0.0, "Te": 0.55}, "threshold_shift_V": 0.093, "largest_force_left_eV_per_angstrom": 0.111, "dopants": {"La": {"effective_coordination_number": 5.99, "oxygen_bond_angstrom": 2.46, "share_of_its_oxygens_on_Si": 0.36, "share_of_its_oxygens_on_Hf": 0.57}, "Te": {"effective_coordination_number": 3.16, "oxygen_bond_angstrom": 1.908, "share_of_its_oxygens_on_Si": 0.12, "share_of_its_oxygens_on_Hf": 0.65}}, "Si_O_Si_bridges": 45, "oxygens_on_one_Si": 6, "O_O_bonds": 0}, "structure_from_the_learned_potentials": {"cell_angstrom": [10.5, 10.5, 30.0], "elements": "Si Si Si O O Si O Si O O O O O Si O Si O Si O O O Si O O Si O O O O O Si Si Si O Si Si O Si O O O O Si O Si O O O O O Si Si O O O Si Si O O O Si O O Si O O O O O O O O O O Hf O Hf Hf Hf O O Hf O O O O O O Hf Hf O Hf Hf O O Hf Hf O O Hf Hf Hf O O O Hf O Hf O Hf Hf O O O O O Hf O O Hf O O O O O O O O O O Hf O O O O O Hf O O Hf O O O Hf O O O La O Te O Te Te O O O O O Te La Te Te O O O O O", "tags": "01111111100001010101110111110010001100111110011111000000000100001001011121112222112112211221212212122121211122121112112211112121121122212122222111111111111111111111111", "positions_angstrom": [[6.223, 4.49, 6.576], [5.458, 4.395, 9.409], [9.89, 1.748, 10.491], [2.457, 2.95, 12.085], [9.486, 7.02, 12.815], [2.643, 5.506, 9.591], [1.206, 4.894, 9.154], [0.424, 6.467, 12.259], [2.947, 4.861, 13.724], [4.187, 0.811, 5.925], [7.568, 8.087, 6.027], [6.368, 3.982, 8.104], [7.666, 4.291, 5.828], [5.361, 8.073, 12.593], [9.73, 7.758, 7.508], [2.347, 0.392, 11.053], [4.166, 2.169, 8.119], [7.874, 0.447, 12.209], [9.373, 4.705, 7.762], [9.14, 1.454, 11.895], [4.639, 9.356, 13.332], [3.088, 6.095, 12.721], [4.89, 8.663, 6.38], [1.777, 7.072, 12.995], [8.272, 7.97, 12.25], [6.092, 5.774, 10.023], [7.911, 7.527, 10.73], [7.041, 0.181, 10.794], [3.679, 10.112, 8.219], [10.27, 10.38, 7.236], [7.593, 0.263, 9.276], [9.988, 9.17, 8.249], [6.169, 7.696, 6.836], [6.127, 0.39, 8.401], [6.458, 7.328, 9.986], [1.752, 3.809, 13.214], [9.416, 6.224, 5.478], [9.2, 7.764, 5.973], [9.975, 3.348, 10.209], [2.645, 7.108, 9.218], [4.49, 6.79, 12.996], [0.549, 7.172, 10.778], [1.643, 8.119, 9.977], [8.571, 9.499, 8.926], [10.389, 3.931, 8.775], [5.425, 8.171, 10.965], [8.781, 1.393, 9.301], [5.512, 3.27, 10.534], [2.953, 5.566, 11.199], [2.297, 3.882, 17.416], [9.216, 4.729, 6.132], [3.746, 9.859, 6.599], [6.428, 7.874, 8.459], [5.076, 3.48, 5.97], [2.205, 9.547, 6.058], [0.645, 10.102, 5.902], [0.906, 2.618, 6.233], [0.977, 9.071, 8.87], [0.717, 1.18, 5.43], [3.926, 4.793, 8.919], [3.995, 2.358, 6.499], [5.842, 6.102, 6.538], [2.51, 2.918, 6.107], [4.596, 0.791, 8.882], [3.827, 0.877, 10.374], [0.59, 2.769, 7.853], [10.373, 3.712, 5.556], [2.309, 9.24, 10.955], [10.183, 8.895, 5.207], [6.887, 7.823, 13.124], [8.677, 9.518, 12.475], [1.343, 3.051, 14.602], [9.744, 4.547, 22.971], [7.818, 8.333, 20.557], [4.313, 9.893, 19.191], [4.427, 0.628, 21.098], [0.995, 0.412, 23.264], [6.244, 8.32, 24.36], [2.74, 3.073, 24.363], [6.244, 9.794, 22.971], [4.47, 5.97, 21.224], [1.131, 4.942, 18.79], [6.244, 1.821, 22.778], [1.101, 0.699, 21.183], [1.023, 8.37, 21.096], [4.492, 1.777, 24.736], [0.994, 1.782, 24.736], [7.368, 3.169, 19.837], [7.751, 4.657, 18.464], [9.744, 3.075, 24.363], [2.745, 9.797, 22.977], [8.197, 9.846, 19.26], [6.241, 3.072, 24.362], [4.756, 8.338, 20.341], [0.994, 7.03, 24.736], [9.747, 8.324, 24.365], [6.192, 1.738, 20.608], [2.744, 1.824, 22.777], [4.147, 2.635, 14.865], [4.494, 0.41, 23.262], [4.492, 5.658, 23.256], [0.976, 9.721, 19.67], [6.247, 7.07, 22.774], [8.497, 0.208, 17.11], [7.99, 1.777, 24.734], [2.49, 2.206, 16.085], [9.558, 5.337, 19.247], [2.712, 1.903, 20.657], [7.995, 7.027, 24.729], [0.993, 5.663, 23.26], [6.252, 6.935, 20.676], [0.99, 4.224, 24.789], [6.212, 0.315, 19.156], [9.899, 8.469, 19.117], [8.321, 5.455, 16.658], [4.492, 4.218, 24.784], [9.69, 7.081, 20.609], [1.036, 5.903, 20.806], [9.75, 1.826, 22.779], [2.745, 8.322, 24.363], [5.956, 4.046, 17.169], [7.365, 8.509, 17.869], [2.603, 8.535, 19.056], [7.904, 0.698, 21.077], [7.992, 4.219, 24.785], [8.01, 5.887, 21.199], [9.746, 9.796, 22.976], [6.214, 5.772, 19.027], [9.862, 0.487, 19.306], [6.243, 4.544, 22.971], [2.824, 7.134, 20.594], [4.748, 9.259, 17.301], [4.495, 7.025, 24.729], [2.743, 7.074, 22.776], [9.754, 7.076, 22.777], [4.136, 2.226, 17.376], [7.993, 5.659, 23.258], [2.639, 0.572, 19.154], [2.741, 4.546, 22.974], [7.994, 0.408, 23.263], [4.496, 9.467, 24.788], [7.992, 9.468, 24.788], [0.996, 9.472, 24.793], [4.21, 4.0, 18.319], [9.179, 2.978, 17.846], [6.794, 0.962, 13.234], [0.736, 1.3, 16.835], [4.807, 2.366, 12.443], [4.429, 3.018, 20.032], [9.796, 6.147, 15.781], [0.54, 4.869, 12.618], [7.396, 8.888, 16.064], [2.774, 9.549, 13.98], [0.897, 1.012, 10.528], [6.057, 7.434, 15.74], [3.207, 7.92, 15.363], [2.939, 0.275, 15.354], [2.984, 5.694, 19.055], [5.886, 2.641, 15.705], [9.656, 2.411, 20.472], [9.459, 1.727, 16.447], [4.392, 7.506, 16.712], [0.561, 6.152, 17.145], [2.701, 0.561, 12.65], [6.472, 3.649, 14.295], [9.08, 7.976, 15.679], [1.367, 3.243, 19.94]]}, "structure_after_r2SCAN": {"cell_angstrom": [10.5, 10.5, 30.0], "elements": "Si Si Si O O Si O Si O O O O O Si O Si O Si O O O Si O O Si O O O O O Si Si Si O Si Si O Si O O O O Si O Si O O O O O Si Si O O O Si Si O O O Si O O Si O O O O O O O O O O Hf O Hf Hf Hf O O Hf O O O O O O Hf Hf O Hf Hf O O Hf Hf O O Hf Hf Hf O O O Hf O Hf O Hf Hf O O O O O Hf O O Hf O O O O O O O O O O Hf O O O O O Hf O O Hf O O O Hf O O O La O Te O Te Te O O O O O Te La Te Te O O O O O", "tags": "01111111100001010101110111110010001100111110011111000000000100001001011121112222112112211221212212122121211122121112112211112121121122212122222111111111111111111111111", "positions_angstrom": [[6.223, 4.49, 6.576], [5.438, 4.382, 9.395], [9.868, 1.738, 10.47], [2.405, 2.917, 12.022], [9.433, 6.968, 12.766], [2.641, 5.488, 9.569], [1.195, 4.898, 9.144], [0.374, 6.432, 12.194], [2.852, 4.814, 13.711], [4.187, 0.811, 5.925], [7.568, 8.087, 6.027], [6.368, 3.982, 8.104], [7.666, 4.291, 5.828], [5.286, 8.042, 12.567], [9.73, 7.758, 7.508], [2.32, 0.397, 11.03], [4.166, 2.169, 8.119], [7.874, 0.403, 12.196], [9.373, 4.705, 7.762], [9.126, 1.427, 11.875], [4.521, 9.282, 13.333], [3.043, 6.032, 12.689], [4.89, 8.663, 6.38], [1.736, 7.019, 12.912], [8.234, 7.948, 12.219], [6.045, 5.765, 10.023], [7.864, 7.511, 10.709], [7.038, 0.151, 10.788], [3.679, 10.112, 8.219], [10.27, 10.38, 7.236], [7.584, 0.257, 9.268], [9.988, 9.17, 8.249], [6.169, 7.696, 6.836], [6.127, 0.39, 8.401], [6.411, 7.316, 9.975], [1.675, 3.763, 13.141], [9.416, 6.224, 5.478], [9.2, 7.764, 5.973], [9.963, 3.338, 10.202], [2.648, 7.099, 9.241], [4.458, 6.717, 12.945], [0.498, 7.174, 10.734], [1.629, 8.112, 9.973], [8.571, 9.499, 8.926], [10.389, 3.931, 8.775], [5.372, 8.161, 10.944], [8.753, 1.402, 9.287], [5.495, 3.243, 10.501], [2.946, 5.496, 11.173], [2.054, 3.683, 17.333], [9.216, 4.729, 6.132], [3.746, 9.859, 6.599], [6.428, 7.874, 8.459], [5.076, 3.48, 5.97], [2.205, 9.547, 6.058], [0.645, 10.102, 5.902], [0.906, 2.618, 6.233], [0.977, 9.071, 8.87], [0.717, 1.18, 5.43], [3.916, 4.783, 8.878], [3.995, 2.358, 6.499], [5.842, 6.102, 6.538], [2.51, 2.918, 6.107], [4.596, 0.791, 8.882], [3.804, 0.867, 10.363], [0.59, 2.769, 7.853], [10.373, 3.712, 5.556], [2.286, 9.235, 10.956], [10.183, 8.895, 5.207], [6.834, 7.836, 13.092], [8.698, 9.478, 12.443], [1.173, 2.985, 14.489], [9.377, 4.318, 22.75], [7.461, 8.089, 20.313], [3.958, 9.68, 18.985], [4.063, 0.402, 20.873], [0.628, 0.183, 23.044], [5.877, 8.091, 24.14], [2.373, 2.845, 24.143], [5.877, 9.565, 22.751], [4.106, 5.747, 21.018], [0.831, 4.748, 18.623], [5.876, 1.593, 22.558], [0.758, 0.48, 20.957], [0.64, 8.167, 20.883], [4.125, 1.548, 24.516], [0.627, 1.553, 24.516], [7.031, 2.944, 19.685], [7.417, 4.437, 18.314], [9.376, 2.847, 24.143], [2.378, 9.568, 22.757], [7.839, 9.622, 19.039], [5.874, 2.843, 24.142], [4.415, 8.127, 20.147], [0.627, 6.801, 24.516], [9.38, 8.096, 24.145], [5.84, 1.507, 20.398], [2.377, 1.595, 22.557], [3.873, 2.391, 14.742], [4.126, 0.181, 23.042], [4.124, 5.43, 23.036], [0.618, 9.517, 19.454], [5.88, 6.841, 22.554], [8.217, 0.016, 16.874], [7.622, 1.548, 24.514], [2.213, 2.061, 15.966], [9.254, 5.1, 19.078], [2.359, 1.699, 20.427], [7.628, 6.798, 24.509], [0.626, 5.434, 23.04], [5.877, 6.704, 20.471], [0.623, 3.995, 24.569], [5.864, 0.107, 18.936], [9.552, 8.248, 18.902], [7.963, 5.351, 16.564], [4.125, 3.989, 24.564], [9.336, 6.863, 20.384], [0.713, 5.701, 20.612], [9.383, 1.597, 22.559], [2.377, 8.094, 24.143], [5.743, 3.8, 17.059], [7.052, 8.327, 17.622], [2.26, 8.368, 18.888], [7.538, 0.451, 20.871], [7.625, 3.991, 24.565], [7.626, 5.648, 20.951], [9.379, 9.568, 22.756], [5.739, 5.468, 18.846], [9.498, 0.274, 19.084], [5.876, 4.315, 22.751], [2.48, 6.958, 20.404], [4.446, 8.973, 17.16], [4.128, 6.796, 24.509], [2.375, 6.845, 22.556], [9.387, 6.847, 22.557], [3.944, 2.13, 17.196], [7.625, 5.43, 23.038], [2.301, 0.412, 18.897], [2.374, 4.317, 22.754], [7.626, 0.18, 23.043], [4.129, 9.238, 24.568], [7.625, 9.24, 24.568], [0.629, 9.243, 24.573], [3.99, 3.926, 18.23], [8.727, 2.772, 17.614], [6.819, 0.857, 13.266], [0.383, 1.233, 16.667], [4.787, 2.337, 12.423], [4.086, 2.822, 19.872], [9.434, 5.929, 15.626], [0.48, 4.836, 12.545], [7.137, 8.707, 15.82], [2.611, 9.488, 13.864], [0.867, 0.994, 10.496], [5.804, 7.258, 15.52], [2.975, 7.772, 15.165], [2.65, 0.093, 15.343], [2.663, 5.566, 18.864], [5.557, 2.356, 15.691], [9.306, 2.183, 20.264], [9.113, 1.559, 16.215], [4.149, 7.259, 16.471], [0.237, 5.911, 16.947], [2.654, 0.547, 12.637], [6.146, 3.433, 14.314], [8.823, 7.78, 15.537], [1.0, 3.042, 19.769]]}, "run_times": ["melt and quench of 2 cells with the learned potential PET-MAD, 64 runs (167 atoms): 2,096 to 5,328 s each on 4 vCPUs (AMD EPYC, Intel Xeon).", "r²SCAN relaxation, 128 runs (167 atoms): 142 to 1,165 s each on 16 vCPUs (AMD EPYC, Intel Xeon).", "HSE06 single point, 4 runs (167 atoms): 651 to 1,505 s each on 16 vCPUs (AMD EPYC, Intel Xeon)."]}